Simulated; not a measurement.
{"material": "amorphous SiO₂/largely crystalline HfO₂ with an oxide layer of 50% In and 50% Th", "family": "dipole layers between amorphous silica and largely crystalline hafnia", "design": {"dopant": "Th", "codopant": "In", "share": 50}, "added_cations_1e14_per_cm2": {"In": 3.63, "Th": 3.63}, "method": "Learned potentials made this structure. NEP89 quenched the two films, and PET-MAD relaxed them, and then, with every mass set to 25 u, melted the middle of the stack at 5000 K, held it at 3200 K for 4.5 ps, cooled it to 1400 K in 9 ps and then to 100 K, and relaxed it. r²SCAN at 500 eV (PAW, Γ point, dipole correction) then relaxed it for up to 12 steps, towards 0.12 eV/Å. Atoms tagged 0 stayed where the potentials put them, and those tagged 2 moved as one body. The undoped stacks' and crystalline oxides' values were calculated beforehand in the DFT code, with the same PAW files. A threshold shift is the vacuum step of a blank, which is the same stack with a layer of HfO₂, less this stack's.", "check_against_measurements": "This method missed its check: for six elements, differences between mean shifts were 0.32 V off, where 0.25 was allowed and predicting no change gives 0.44. That supports a large change's direction, and not its size. The other quantities are unchecked. No measured shift was compared for In. No measured shift was compared for Th.", "limits": "There is no silicon channel, gate metal or fixed charge, and the layer was put at the interface by hand. The potentials have no explicit long-range electrostatics. PET-MAD's energies favour large dipoles more than r²SCAN's do, so it probably exaggerates differences between layers. The slab's free faces can set its gap. The melt's height is fixed by an assumed volume for each oxide, which the added thickness mostly repeats.", "note": "This is one small glass. Its step scatters from glass to glass by 0.6 to 1.2 V, depending on the layer, so only the mean of many is a prediction. A state's shares are as the DFT code divides it among the atoms, and another division would give other shares.", "zero_of_the_shifts": "The blank only adds HfO₂ to HfO₂, which should shift nothing, yet its vacuum step lies 0.26 ± 0.05 V from that of the stack with no layer, for an unknown cause. So the zero of these shifts is unsure by about that much, and those from the blank were mostly more negative than the measured ones. This layer's mean shift is negative from the blank and positive from the stack with no layer, so the calculation doesn't show which way it moves a threshold.", "threshold_shift_of_all_cells_V": {"mean": -0.2, "standard_error": 0.065, "cells": 126, "mean_from_the_stack_with_no_layer": 0.063}, "r2SCAN": {"vacuum_step_hafnia_less_silica_eV": -1.229, "slab_gap_eV": 2.289, "highest_filled_state_shares": {"O": 0.94, "Si": 0.0, "Hf": 0.05, "In": 0.0, "Th": 0.0}, "lowest_empty_state_shares": {"O": 0.5, "Si": 0.05, "Hf": 0.0, "In": 0.45, "Th": 0.0}, "threshold_shift_V": -0.037, "largest_force_left_eV_per_angstrom": 0.242, "dopants": {"In": {"effective_coordination_number": 4.61, "oxygen_bond_angstrom": 2.128, "share_of_its_oxygens_on_Si": 0.72, "share_of_its_oxygens_on_Hf": 0.5}, "Th": {"effective_coordination_number": 6.04, "oxygen_bond_angstrom": 2.374, "share_of_its_oxygens_on_Si": 0.22, "share_of_its_oxygens_on_Hf": 0.83}}, "Si_O_Si_bridges": 38, "oxygens_on_one_Si": 20, "O_O_bonds": 0}, "structure_from_the_learned_potentials": {"cell_angstrom": [10.5, 10.5, 29.0], "elements": "O O Si O O O O O O Si Si O Si Si Si O O O Si O O O Si O O O Si Si O O Si O O O Si O Si O O Si O O O O O Si O Si O Si Si O O Si Si Si O O O O O Si O O O O Si Si O O O O Hf O O Hf Hf O O Hf O O O Hf O O O O O O O O O Hf O O O Hf Hf O O Hf O Hf O O Hf O Hf O Hf O O O Hf O Hf Hf O O O O O Hf Hf O Hf Hf Hf Hf O O O O O O Hf O O O O Hf O O O O O O In O Th In O O Th O Th In In O O O O Th O O", "tags": "0111101110000010111110111110000101101110001000100110001101101110110101012112212111112221121122221122211112222121211112222211211211111122112222221111111111111111111111", "positions_angstrom": [[4.499, 5.243, 7.947], [1.968, 2.508, 9.595], [5.738, 4.256, 11.552], [0.057, 8.636, 17.671], [1.342, 8.089, 10.702], [5.368, 9.921, 7.777], [9.627, 6.938, 15.556], [6.356, 1.291, 12.408], [10.425, 6.083, 10.11], [0.792, 3.009, 8.598], [7.914, 2.068, 6.323], [8.447, 5.785, 8.457], [2.76, 0.124, 5.583], [0.438, 2.083, 5.813], [9.144, 6.884, 9.426], [2.792, 8.955, 5.17], [4.573, 4.665, 10.508], [9.737, 8.222, 8.685], [1.443, 6.432, 10.559], [8.209, 7.596, 10.607], [8.285, 7.378, 13.375], [0.823, 3.657, 5.428], [2.449, 9.314, 10.767], [6.175, 0.824, 9.79], [8.487, 9.058, 15.642], [8.556, 1.371, 10.895], [1.791, 1.667, 10.974], [3.788, 9.513, 7.971], [1.086, 4.467, 7.879], [6.609, 2.054, 5.318], [2.963, 7.455, 6.0], [5.194, 7.104, 10.139], [4.731, 3.863, 5.693], [6.762, 5.511, 11.935], [4.293, 5.877, 9.481], [4.02, 1.155, 5.165], [1.715, 5.36, 13.514], [1.763, 5.601, 11.91], [6.405, 9.298, 12.783], [8.201, 5.135, 7.0], [9.337, 1.757, 5.57], [6.716, 5.608, 6.431], [0.455, 2.168, 11.733], [8.079, 3.522, 7.028], [2.84, 0.066, 7.202], [6.01, 0.874, 8.193], [3.144, 9.235, 12.175], [5.057, 2.26, 5.851], [9.622, 5.495, 6.23], [9.588, 2.705, 11.044], [6.911, 1.657, 10.963], [3.342, 8.028, 7.478], [1.396, 0.926, 5.123], [5.08, 5.308, 6.418], [8.314, 0.199, 15.918], [9.287, 8.101, 14.467], [7.493, 1.018, 7.514], [1.314, 0.056, 10.611], [5.157, 3.705, 12.901], [1.676, 6.366, 6.017], [2.684, 6.204, 9.566], [4.076, 6.888, 14.583], [9.941, 3.084, 9.493], [4.261, 6.503, 5.62], [3.461, 9.523, 9.553], [8.957, 3.807, 11.945], [0.707, 5.04, 6.367], [6.142, 0.176, 13.56], [0.707, 1.94, 7.395], [3.093, 1.592, 11.835], [5.08, 1.998, 7.464], [4.113, 10.197, 18.015], [9.08, 4.533, 22.338], [7.09, 6.2, 17.658], [7.17, 0.605, 14.797], [3.829, 1.946, 23.444], [7.329, 1.947, 23.446], [8.788, 4.645, 20.22], [5.578, 5.895, 23.819], [0.262, 8.914, 19.582], [1.451, 7.266, 19.409], [4.964, 7.064, 13.267], [9.917, 5.73, 17.701], [8.941, 7.514, 17.44], [0.325, 8.669, 22.062], [9.081, 3.091, 23.868], [3.828, 8.669, 22.059], [2.624, 5.718, 17.555], [0.492, 0.657, 18.406], [3.832, 5.947, 21.86], [4.94, 3.182, 15.524], [1.915, 9.889, 16.385], [7.323, 8.668, 22.061], [9.073, 9.781, 22.345], [7.326, 5.949, 21.86], [9.074, 0.647, 23.818], [2.09, 4.795, 20.265], [0.196, 5.528, 19.557], [5.576, 9.785, 22.348], [7.333, 3.418, 22.052], [2.078, 3.088, 23.862], [0.37, 1.942, 19.853], [7.465, 0.479, 17.308], [6.323, 4.788, 16.395], [4.631, 5.731, 15.579], [0.329, 5.949, 21.859], [5.581, 4.535, 22.337], [5.577, 0.65, 23.825], [0.325, 7.192, 23.448], [9.093, 9.875, 20.288], [3.827, 7.193, 23.448], [5.73, 9.669, 20.269], [9.072, 8.337, 23.873], [7.503, 8.736, 18.471], [1.133, 1.348, 16.504], [9.304, 7.271, 19.605], [7.311, 3.405, 19.492], [0.327, 1.946, 23.442], [2.076, 5.893, 23.815], [3.831, 3.417, 22.05], [2.077, 0.646, 23.815], [0.324, 0.698, 21.859], [2.025, 1.272, 14.584], [7.373, 0.137, 19.422], [7.323, 7.193, 23.449], [2.395, 1.979, 19.941], [3.785, 5.282, 19.321], [2.076, 9.78, 22.343], [6.309, 7.507, 11.826], [3.083, 4.104, 16.357], [4.507, 7.137, 19.058], [8.545, 1.875, 19.711], [2.181, 9.737, 20.141], [9.703, 0.98, 15.846], [3.834, 0.698, 21.861], [2.076, 8.336, 23.871], [3.754, 0.63, 19.779], [0.262, 3.583, 18.943], [7.324, 0.699, 21.862], [0.329, 3.418, 22.048], [5.574, 8.34, 23.877], [2.08, 4.532, 22.337], [9.077, 5.895, 23.817], [5.579, 3.093, 23.863], [0.15, 5.168, 13.909], [3.063, 2.126, 17.047], [5.721, 4.735, 20.175], [2.613, 4.18, 14.194], [10.006, 4.751, 15.913], [6.645, 3.204, 10.68], [2.29, 9.623, 14.208], [9.795, 9.445, 10.325], [7.086, 3.305, 17.522], [0.05, 8.879, 13.853], [2.84, 8.226, 17.698], [3.841, 8.224, 15.513], [6.712, 7.202, 19.81], [3.752, 2.415, 13.609], [8.525, 5.297, 13.196], [2.452, 6.688, 14.182], [4.692, 0.47, 14.298], [5.76, 1.656, 19.289], [7.969, 4.679, 15.161], [5.279, 1.481, 16.852], [4.611, 4.181, 17.828], [1.042, 3.445, 16.282]]}, "structure_after_r2SCAN": {"cell_angstrom": [10.5, 10.5, 29.0], "elements": "O O Si O O O O O O Si Si O Si Si Si O O O Si O O O Si O O O Si Si O O Si O O O Si O Si O O Si O O O O O Si O Si O Si Si O O Si Si Si O O O O O Si O O O O Si Si O O O O Hf O O Hf Hf O O Hf O O O Hf O O O O O O O O O Hf O O O Hf Hf O O Hf O Hf O O Hf O Hf O Hf O O O Hf O Hf Hf O O O O O Hf Hf O Hf Hf Hf Hf O O O O O O Hf O O O O Hf O O O O O O In O Th In O O Th O Th In In O O O O Th O O", "tags": "0111101110000010111110111110000101101110001000100110001101101110110101012112212111112221121122221122211112222121211112222211211211111122112222221111111111111111111111", "positions_angstrom": [[4.499, 5.243, 7.947], [1.924, 2.396, 9.598], [5.666, 4.189, 11.452], [-0.072, 8.522, 17.481], [1.406, 7.95, 10.863], [5.368, 9.921, 7.777], [9.64, 7.006, 15.227], [6.27, 1.271, 12.338], [10.411, 6.02, 10.126], [0.792, 3.009, 8.598], [7.914, 2.068, 6.323], [8.447, 5.785, 8.457], [2.76, 0.124, 5.583], [0.438, 2.083, 5.813], [9.122, 6.856, 9.484], [2.792, 8.955, 5.17], [4.462, 4.619, 10.47], [9.745, 8.313, 9.063], [1.443, 6.314, 10.543], [8.169, 7.402, 10.73], [7.916, 7.196, 13.346], [0.823, 3.657, 5.428], [2.48, 9.219, 10.776], [6.132, 0.755, 9.779], [8.37, 9.041, 15.382], [8.505, 1.309, 10.855], [1.734, 1.541, 10.974], [3.788, 9.513, 7.971], [1.086, 4.467, 7.879], [6.609, 2.054, 5.318], [2.963, 7.455, 6.0], [5.137, 7.072, 10.074], [4.731, 3.863, 5.693], [6.682, 5.426, 11.806], [4.246, 5.848, 9.453], [4.02, 1.155, 5.165], [1.646, 5.244, 13.444], [1.772, 5.409, 11.838], [6.444, 9.254, 12.687], [8.201, 5.135, 7.0], [9.337, 1.757, 5.57], [6.716, 5.608, 6.431], [0.403, 2.07, 11.712], [8.079, 3.522, 7.028], [2.84, 0.066, 7.202], [6.01, 0.874, 8.193], [3.345, 9.103, 12.088], [5.057, 2.26, 5.851], [9.622, 5.495, 6.23], [9.546, 2.61, 11.0], [6.885, 1.62, 10.909], [3.342, 8.028, 7.478], [1.396, 0.926, 5.123], [5.08, 5.308, 6.418], [8.248, 0.156, 15.753], [9.023, 8.062, 14.176], [7.493, 1.018, 7.514], [1.278, -0.106, 10.776], [5.135, 3.654, 12.83], [1.676, 6.366, 6.017], [2.638, 6.172, 9.495], [4.009, 6.738, 14.49], [9.936, 3.081, 9.483], [4.261, 6.503, 5.62], [3.396, 9.527, 9.524], [8.872, 3.678, 11.914], [0.707, 5.04, 6.367], [6.115, 0.117, 13.445], [0.707, 1.94, 7.395], [3.062, 1.467, 11.807], [5.08, 1.998, 7.464], [4.028, 10.019, 17.832], [8.974, 4.263, 22.11], [7.054, 6.025, 17.439], [7.102, 0.627, 14.672], [3.723, 1.676, 23.215], [7.223, 1.677, 23.217], [8.688, 4.423, 19.982], [5.472, 5.625, 23.59], [0.149, 8.704, 19.386], [1.349, 7.075, 19.196], [4.887, 6.935, 13.181], [9.921, 5.626, 17.393], [8.886, 7.378, 17.135], [0.219, 8.4, 21.834], [8.976, 2.821, 23.639], [3.722, 8.399, 21.831], [2.532, 5.509, 17.43], [0.404, 0.485, 18.25], [3.727, 5.677, 21.632], [4.793, 2.981, 15.384], [1.818, 9.682, 16.172], [7.217, 8.398, 21.832], [8.967, 9.512, 22.117], [7.221, 5.679, 21.632], [8.968, 0.377, 23.59], [1.973, 4.569, 20.04], [0.105, 5.317, 19.294], [5.47, 9.515, 22.12], [7.227, 3.149, 21.824], [1.972, 2.818, 23.633], [0.186, 1.777, 19.681], [7.421, 0.36, 17.151], [6.236, 4.619, 16.26], [4.541, 5.571, 15.472], [0.223, 5.679, 21.63], [5.475, 4.265, 22.108], [5.472, 0.38, 23.596], [0.22, 6.922, 23.22], [8.968, 9.623, 20.075], [3.721, 6.923, 23.22], [5.686, 9.373, 20.047], [8.967, 8.067, 23.644], [7.441, 8.551, 18.197], [1.086, 1.15, 16.398], [9.208, 7.046, 19.355], [7.207, 3.18, 19.319], [0.221, 1.676, 23.214], [1.971, 5.623, 23.586], [3.725, 3.147, 21.822], [1.971, 0.376, 23.587], [0.219, 0.428, 21.63], [2.082, 1.188, 14.516], [7.275, -0.094, 19.231], [7.218, 6.923, 23.221], [2.198, 1.793, 19.875], [3.708, 5.078, 19.185], [1.971, 9.51, 22.115], [6.241, 7.427, 11.775], [2.986, 3.908, 16.265], [4.448, 6.912, 18.874], [8.445, 1.65, 19.55], [2.113, 9.508, 19.891], [9.652, 0.9, 15.67], [3.729, 0.428, 21.633], [1.971, 8.066, 23.643], [3.567, 0.504, 19.576], [0.121, 3.374, 18.673], [7.218, 0.429, 21.633], [0.223, 3.148, 21.82], [5.468, 8.07, 23.649], [1.975, 4.262, 22.108], [8.971, 5.625, 23.588], [5.474, 2.823, 23.635], [0.077, 5.046, 13.796], [2.983, 1.934, 17.074], [5.623, 4.482, 19.981], [2.544, 4.079, 14.123], [9.935, 4.463, 15.74], [6.556, 3.145, 10.566], [2.516, 9.603, 14.094], [9.853, 9.008, 11.016], [7.002, 3.118, 17.352], [-0.469, 8.857, 13.125], [2.819, 8.031, 17.596], [3.862, 8.101, 15.398], [6.699, 7.004, 19.574], [3.737, 2.372, 13.516], [8.396, 5.174, 13.101], [2.376, 6.593, 14.092], [4.655, 0.293, 14.194], [5.649, 1.435, 19.113], [7.91, 4.505, 15.05], [5.19, 1.278, 16.722], [4.558, 4.008, 17.672], [0.99, 3.218, 16.116]]}, "run_times": ["melt and quench of 2 cells with the learned potential PET-MAD, 64 runs (166 atoms): 2,127 to 7,478 s each on 4 vCPUs (AMD EPYC, Intel Xeon).", "r²SCAN relaxation, 128 runs (166 atoms): 109 to 1,569 s each on 16 vCPUs (AMD EPYC, Intel Xeon).", "HSE06 single point, 4 runs (166 atoms): 486 to 1,029 s each on 16 vCPUs (AMD EPYC, Intel Xeon)."]}